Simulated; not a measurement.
{"formula": "Tl3Ac2SbTe6", "space_group": "C2/m", "property": "Mössbauer parameters", "of": {"nucleus": "121Sb"}, "method": {"name": "r²SCAN+rVV10", "program": "dft", "known_error": "In our tests its isomer shifts missed 16 measured ones by 0.5 mm/s on average, and its quadrupole couplings missed 83 measured ones of various elements, three of them Sb's, by 10% in the median."}, "notes": ["The parameters are for atoms at rest. Velocities are for the γ ray of 37.13 keV. The coupling is eQVzz, for the ground level's tabulated quadrupole moment Q of −543 mb (Stone, IAEA, INDC(NDS)-0833, 2021).", "The isomer shift is against InSb, from the density at the nucleus by a straight line that is fitted to the measured shifts of 16 sites. In our tests that line put InSb itself at +0.47 mm/s, and not at zero. How well it ranks similar crystals hasn't been tested.", "Spin–orbit coupling is left out, which can move the gradients at and beside Tl, Sb and Te. In our tests it moved some heavy elements' by next to nothing, and Bi's in Bi₂Se₃ by over half.", "The remaining notes are on the crystal's structure and ground state.", "Without spin–orbit coupling, a narrow gap in r²SCAN+rVV10 of a compound of Sb, Te, Hg or Tl can be too wide as well as too narrow.", "With spin–orbit coupling a gap in r²SCAN+rVV10 is usually too narrow, so it needn't be nearer the real one than the gap without."], "structure": {"cell": {"a": 8.113, "b": 14.04, "c": 8.389, "beta": 108.86}, "sites": [["Tl", "2a", 0, 0, 0], ["Tl", "4g", 0, 0.3255, 0], ["Ac", "4h", 0, 0.1653, 0.5], ["Sb", "2d", 0, 0.5, 0.5], ["Te", "4i", 0.2648, 0, 0.7328], ["Te", "8j", 0.2315, 0.3428, 0.7247]], "relaxed_in": "r²SCAN+rVV10", "starting_structure": "a calculated one from the Alexandria database"}, "values": {"sites": {"Sb": {"isomer_shift_mm_per_s": -6.8, "quadrupole_coupling_mm_per_s": 1.89, "Vzz_1e21_V_per_m2": -4.32, "asymmetry": 0.45, "Vzz_axis": "at 51° to its shortest bond (to Te)"}}}, "ground_state": {"method": "r²SCAN+rVV10", "program": "dft", "energy_above_hull_meV_per_atom": 49, "magnetic_order": "none"}, "notes_on_the_results": {"notes": ["By Löwdin's projections, Sb's valence shell holds 1.94 s and 2.57 p electrons, of which the p orbital along the axis of Vzz holds 0.88 electrons, and the two across it 0.84 each on average. These counts move charge from anions to cations, so they compare only between sites with like neighbours, and to about 0.03 electron. In our tests an imbalance of under 0.2 electron followed the gradient poorly. In a few test crystals an s electron was worth about −19 mm/s of shift, and a p electron +1."]}, "run_times": {"this_property": ["r²SCAN+rVV10 single point with electric field gradients (12 atoms, 100 k-points): 30 s on 16 vCPUs (Intel Xeon).", "r²SCAN+rVV10 single point (12 atoms, 100 k-points): 30 s on 16 vCPUs (Intel Xeon).", "Together these used 16 vCPU-minutes."]}}